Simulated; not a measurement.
{"material": "amorphous SiO₂/largely crystalline HfO₂ with an oxide layer of 75% U and 25% Yb", "family": "dipole layers between amorphous silica and largely crystalline hafnia", "design": {"dopant": "U", "codopant": "Yb", "share": 25}, "added_cations_1e14_per_cm2": {"U": 5.44, "Yb": 1.81}, "method": "Learned potentials made this structure. NEP89 quenched the two films, and PET-MAD relaxed them, and then, with every mass set to 25 u, melted the middle of the stack at 5000 K, held it at 3200 K for 4.5 ps, cooled it to 1400 K in 9 ps and then to 100 K, and relaxed it. r²SCAN in VASP at 420 eV (PAW, Γ point, dipole correction) then relaxed it for up to 12 steps, towards 0.12 eV/Å. Atoms tagged 0 stayed where the potentials put them, and those tagged 2 moved as one body. A threshold shift is the vacuum step of a blank, which is the same stack with a layer of HfO₂, less this stack's. The learned potential is poor for open 4f shells, so it melted Lu in place of Yb, and only the DFT relaxation tells the two apart. There Yb is trivalent, with its 4f electrons held in the core, so their levels are left out of the gap. Our DFT code has no PAW file of Eu, Gd or Yb with 4f in the core, so VASP calculated these cells. The undoped ones are our DFT code's.", "check_against_measurements": "This method missed its check: for six elements, differences between mean shifts were 0.32 V off, where 0.25 was allowed and predicting no change gives 0.44. That supports a large change's direction, and not its size. The other quantities are unchecked. No measured shift was compared for U. No measured shift was compared for Yb.", "limits": "There is no silicon channel, gate metal or fixed charge, and the layer was put at the interface by hand. The potentials have no explicit long-range electrostatics. PET-MAD's energies favour large dipoles more than r²SCAN's do, so it probably exaggerates differences between layers. The slab's free faces can set its gap. The melt's height is fixed by an assumed volume for each oxide, which the added thickness mostly repeats.", "note": "This is one small glass. Its step scatters from glass to glass by 0.6 to 1.2 V, depending on the layer, so only the mean of many is a prediction. A state's shares are of its weight inside VASP's PAW spheres, and another division would give other shares.", "zero_of_the_shifts": "The blank only adds HfO₂ to HfO₂, which should shift nothing, yet its vacuum step lies 0.26 ± 0.05 V from that of the stack with no layer, for an unknown cause. So the zero of these shifts is unsure by about that much, and those from the blank were mostly more negative than the measured ones. This layer's mean shift is negative from the blank and positive from the stack with no layer, so the calculation doesn't show which way it moves a threshold.", "threshold_shift_of_all_cells_V": {"mean": -0.079, "standard_error": 0.065, "cells": 127, "mean_from_the_stack_with_no_layer": 0.186}, "r2SCAN": {"vacuum_step_hafnia_less_silica_eV": -0.807, "slab_gap_eV": 0.87, "highest_filled_state_shares": {"O": 0.94, "Si": 0.0, "Hf": 0.05, "Yb": 0.0, "U": 0.0}, "lowest_empty_state_shares": {"O": 0.01, "Si": 0.0, "Hf": 0.0, "Yb": 0.0, "U": 0.99}, "threshold_shift_V": -0.607, "largest_force_left_eV_per_angstrom": 0.248, "dopants": {"U": {"effective_coordination_number": 3.77, "oxygen_bond_angstrom": 1.95, "share_of_its_oxygens_on_Si": 0.32, "share_of_its_oxygens_on_Hf": 0.36}, "Yb": {"effective_coordination_number": 6.44, "oxygen_bond_angstrom": 2.241, "share_of_its_oxygens_on_Si": 0.07, "share_of_its_oxygens_on_Hf": 0.86}}, "Si_O_Si_bridges": 41, "oxygens_on_one_Si": 14, "O_O_bonds": 0}, "structure_from_the_learned_potentials": {"cell_angstrom": [10.5, 10.5, 30.0], "elements": "O O O O O Si Si O Si Si Si O Si Si O O O Si O Si Si O O Si Si Si O O O O O Si O O O O O O O O Si O O O Si O O O O O O O O Si O O O Si Si O Si Si Si O Si O Si O O O O O Hf O O O Hf O Hf O O O O O O O Hf O O O Hf Hf O O O O Hf O O O O O O Hf Hf O Hf O Hf O O Hf O O Hf Hf O O Hf O Hf O Hf O Hf O Hf O O Hf O Hf O O Hf O O O O O O O Hf Hf O O O O O O Yb O O O O Yb U U U O O U O O O O O U U O O O O", "tags": "10101100000011110010110100110001001100111010000101011100101101001011011021122222121211221221222121211111111222211122211221121112221212122121121111111111111111111111111111111", "positions_angstrom": [[9.644, 7.38, 9.951], [6.463, 9.793, 5.148], [9.222, 0.951, 15.544], [7.145, 3.904, 5.529], [7.45, 4.442, 12.191], [9.24, 0.802, 8.874], [5.062, 9.721, 5.986], [4.737, 3.018, 6.072], [2.286, 0.317, 6.066], [1.471, 7.931, 7.335], [6.609, 5.971, 8.421], [3.157, 4.156, 7.802], [3.56, 7.488, 14.532], [4.322, 7.554, 17.474], [1.366, 8.198, 8.917], [3.339, 6.062, 13.778], [5.326, 6.929, 8.047], [5.747, 4.28, 6.264], [1.094, 7.823, 11.58], [3.699, 2.698, 7.262], [0.815, 7.258, 10.106], [6.008, 3.4, 10.246], [3.79, 0.089, 5.43], [4.203, 4.725, 14.098], [8.681, 3.822, 6.097], [6.807, 9.943, 8.416], [9.566, 9.991, 9.764], [8.622, 8.704, 11.972], [4.597, 8.189, 5.877], [6.177, 4.528, 7.815], [0.676, 4.201, 8.441], [4.532, 2.723, 9.999], [8.748, 3.639, 7.717], [8.982, 10.395, 5.209], [3.519, 7.188, 16.128], [6.757, 5.866, 10.012], [1.889, 9.407, 6.778], [8.011, 6.479, 7.701], [9.884, 2.098, 9.58], [7.583, 0.854, 8.754], [2.177, 4.503, 9.1], [4.516, 2.015, 8.481], [5.704, 5.169, 14.357], [9.978, 0.842, 7.425], [9.97, 1.032, 5.81], [5.452, 10.163, 7.525], [8.366, 7.775, 5.386], [3.148, 3.673, 10.149], [2.732, 6.909, 7.083], [0.275, 10.078, 13.462], [0.962, 0.732, 5.202], [4.006, 9.324, 21.029], [4.333, 1.671, 11.233], [6.087, 1.188, 14.433], [9.45, 2.54, 5.45], [2.49, 1.681, 6.939], [9.509, 3.76, 14.731], [7.912, 9.303, 5.727], [8.727, 8.71, 10.335], [7.153, 8.949, 9.735], [9.066, 6.73, 6.441], [7.241, 4.422, 10.632], [4.341, 6.862, 6.737], [4.889, 5.607, 5.832], [3.729, 2.079, 12.71], [9.337, 5.275, 5.759], [9.727, 3.6, 8.986], [5.705, 6.627, 17.507], [0.046, 7.358, 6.771], [1.709, 5.874, 9.885], [8.786, 4.309, 10.087], [7.828, 9.237, 7.361], [9.577, 9.47, 23.312], [3.747, 3.991, 15.466], [6.79, 5.89, 21.004], [0.19, 0.72, 23.032], [6.908, 7.72, 24.403], [5.757, 2.47, 24.842], [4.318, 2.468, 23.322], [2.949, 9.462, 24.784], [3.749, 2.282, 17.488], [0.505, 5.971, 24.848], [8.0, 8.616, 15.429], [5.758, 5.974, 24.842], [4.015, 3.67, 12.893], [9.337, 5.856, 21.191], [6.909, 4.221, 24.408], [2.948, 5.965, 24.796], [4.103, 2.661, 21.22], [0.19, 4.219, 23.035], [9.574, 2.471, 23.315], [2.588, 7.68, 20.649], [2.912, 0.719, 22.837], [5.437, 4.218, 23.026], [2.949, 2.461, 24.801], [6.772, 9.7, 20.952], [9.576, 5.971, 23.311], [9.267, 2.494, 21.165], [0.505, 2.468, 24.852], [3.555, 7.01, 18.843], [4.508, 9.123, 17.672], [5.928, 7.784, 19.748], [0.031, 2.742, 17.25], [5.238, 2.535, 19.559], [10.46, 6.02, 19.518], [1.482, 9.394, 20.984], [10.482, 9.511, 19.411], [5.439, 7.717, 23.017], [4.32, 5.966, 23.321], [2.915, 7.706, 22.836], [8.196, 2.474, 24.78], [7.646, 7.808, 20.813], [7.187, 9.259, 17.911], [1.273, 4.303, 19.039], [1.657, 7.716, 24.421], [1.656, 4.215, 24.428], [8.165, 4.22, 22.823], [3.893, 4.223, 19.115], [5.3, 5.859, 19.539], [8.165, 0.724, 22.823], [6.906, 0.721, 24.405], [8.779, 7.452, 19.213], [2.543, 0.626, 20.744], [8.196, 9.471, 24.773], [2.608, 4.228, 20.737], [4.029, 5.942, 21.179], [7.892, 0.839, 20.684], [2.913, 4.208, 22.844], [0.506, 9.468, 24.849], [4.322, 9.467, 23.314], [9.28, 9.478, 21.087], [1.658, 0.716, 24.423], [1.594, 2.464, 20.932], [0.193, 7.721, 23.027], [7.897, 4.214, 20.696], [5.757, 9.47, 24.835], [8.197, 5.974, 24.775], [1.487, 5.961, 20.963], [8.167, 7.718, 22.82], [4.03, 0.812, 19.461], [6.506, 0.989, 19.02], [5.435, 0.72, 23.02], [7.495, 4.427, 14.111], [5.365, 9.764, 19.371], [9.162, 4.274, 19.036], [1.414, 4.823, 16.366], [4.558, 1.282, 13.886], [1.204, 0.592, 19.158], [9.731, 1.982, 12.583], [9.101, 0.743, 19.049], [0.057, 2.421, 19.449], [7.608, 6.734, 13.571], [6.874, 2.566, 14.255], [1.539, 2.046, 15.345], [0.998, 7.74, 19.209], [7.861, 7.239, 17.192], [8.229, 10.48, 16.842], [2.56, 3.572, 17.07], [7.015, 8.47, 13.527], [0.059, 6.53, 13.961], [2.14, 1.817, 12.772], [0.305, 8.239, 13.509], [9.896, 6.196, 17.377], [7.901, 5.275, 16.079], [6.384, 0.641, 15.93], [6.452, 4.194, 19.13], [9.805, 9.34, 17.406], [0.35, 1.92, 13.952], [9.588, 4.347, 16.735], [2.299, 8.423, 14.181], [6.731, 2.516, 21.007], [6.715, 10.422, 13.473], [5.006, 8.148, 14.103]]}, "structure_after_r2SCAN": {"cell_angstrom": [10.5, 10.5, 30.0], "elements": "O O O O O Si Si O Si Si Si O Si Si O O O Si O Si Si O O Si Si Si O O O O O Si O O O O O O O O Si O O O Si O O O O O O O O Si O O O Si Si O Si Si Si O Si O Si O O O O O Hf O O O Hf O Hf O O O O O O O Hf O O O Hf Hf O O O O Hf O O O O O O Hf Hf O Hf O Hf O O Hf O O Hf Hf O O Hf O Hf O Hf O Hf O Hf O O Hf O Hf O O Hf O O O O O O O Hf Hf O O O O O O Yb O O O O Yb U U U O O U O O O O O U U O O O O", "tags": "10101100000011110010110100110001001100111010000101011100101101001011011021122222121211221221222121211111111222211122211221121112221212122121121111111111111111111111111111111", "positions_angstrom": [[9.617, 7.376, 9.929], [6.463, 9.793, 5.148], [9.057, 0.821, 15.531], [7.145, 3.904, 5.529], [7.42, 4.455, 12.206], [9.246, 0.798, 8.881], [5.062, 9.721, 5.986], [4.737, 3.018, 6.072], [2.286, 0.317, 6.066], [1.471, 7.931, 7.335], [6.609, 5.971, 8.421], [3.157, 4.156, 7.802], [3.422, 7.412, 14.506], [4.103, 7.47, 17.459], [1.356, 8.203, 8.915], [3.257, 5.999, 13.726], [5.326, 6.929, 8.047], [5.747, 4.28, 6.264], [1.03, 7.855, 11.563], [3.699, 2.698, 7.262], [0.784, 7.258, 10.085], [5.978, 3.377, 10.285], [3.79, 0.089, 5.43], [4.084, 4.655, 14.107], [8.681, 3.822, 6.097], [6.807, 9.943, 8.416], [9.547, 9.988, 9.793], [8.566, 8.635, 11.983], [4.597, 8.189, 5.877], [6.177, 4.528, 7.815], [0.676, 4.201, 8.441], [4.502, 2.714, 10.003], [8.748, 3.639, 7.717], [8.982, 10.395, 5.209], [3.34, 7.105, 16.088], [6.746, 5.849, 10.014], [1.889, 9.407, 6.778], [8.011, 6.479, 7.701], [9.901, 2.095, 9.577], [7.588, 0.852, 8.76], [2.172, 4.513, 9.094], [4.516, 2.015, 8.481], [5.589, 5.051, 14.427], [9.978, 0.842, 7.425], [9.97, 1.032, 5.81], [5.452, 10.163, 7.525], [8.366, 7.775, 5.386], [3.139, 3.694, 10.148], [2.732, 6.909, 7.083], [0.23, 10.057, 13.455], [0.962, 0.732, 5.202], [3.707, 9.221, 20.972], [4.219, 1.645, 11.209], [5.947, 1.13, 14.364], [9.45, 2.54, 5.45], [2.49, 1.681, 6.939], [9.36, 3.659, 14.761], [7.912, 9.303, 5.727], [8.699, 8.698, 10.333], [7.133, 8.945, 9.734], [9.066, 6.73, 6.441], [7.222, 4.402, 10.642], [4.341, 6.862, 6.737], [4.889, 5.607, 5.832], [3.59, 2.036, 12.679], [9.337, 5.275, 5.759], [9.723, 3.597, 8.987], [5.498, 6.563, 17.491], [0.046, 7.358, 6.771], [1.689, 5.882, 9.884], [8.767, 4.28, 10.097], [7.828, 9.237, 7.361], [9.271, 9.38, 23.268], [3.533, 3.97, 15.476], [6.524, 5.814, 20.962], [-0.116, 0.63, 22.989], [6.603, 7.629, 24.359], [5.451, 2.38, 24.798], [4.012, 2.378, 23.279], [2.643, 9.371, 24.741], [3.639, 2.166, 17.44], [0.199, 5.88, 24.804], [7.781, 8.581, 15.336], [5.452, 5.883, 24.798], [3.921, 3.612, 12.896], [9.062, 5.726, 21.162], [6.604, 4.13, 24.364], [2.642, 5.874, 24.752], [3.847, 2.632, 21.173], [-0.115, 4.128, 22.992], [9.268, 2.38, 23.271], [2.318, 7.59, 20.631], [2.606, 0.628, 22.794], [5.132, 4.128, 22.983], [2.643, 2.37, 24.757], [6.483, 9.631, 20.906], [9.27, 5.88, 23.267], [8.976, 2.407, 21.118], [0.2, 2.377, 24.808], [3.308, 6.92, 18.806], [4.259, 9.045, 17.644], [5.658, 7.711, 19.724], [-0.201, 2.624, 17.242], [4.968, 2.45, 19.519], [10.212, 5.933, 19.54], [1.187, 9.292, 20.971], [10.217, 9.399, 19.425], [5.133, 7.626, 22.973], [4.014, 5.876, 23.278], [2.609, 7.616, 22.793], [7.89, 2.384, 24.736], [7.353, 7.738, 20.793], [6.91, 9.178, 17.859], [0.991, 4.219, 18.992], [1.352, 7.625, 24.378], [1.35, 4.125, 24.384], [7.859, 4.13, 22.78], [3.606, 4.124, 19.03], [5.046, 5.786, 19.521], [7.859, 0.634, 22.779], [6.6, 0.63, 24.362], [8.518, 7.352, 19.217], [2.263, 0.508, 20.716], [7.89, 9.38, 24.729], [2.347, 4.132, 20.71], [3.754, 5.841, 21.128], [7.604, 0.76, 20.662], [2.607, 4.118, 22.8], [0.2, 9.378, 24.806], [4.016, 9.376, 23.27], [8.984, 9.378, 21.059], [1.352, 0.626, 24.38], [1.349, 2.37, 20.875], [-0.113, 7.63, 22.984], [7.614, 4.129, 20.671], [5.452, 9.38, 24.792], [7.891, 5.884, 24.731], [1.223, 5.861, 20.937], [7.861, 7.628, 22.777], [3.773, 0.733, 19.475], [6.247, 0.911, 18.963], [5.13, 0.63, 22.977], [7.372, 4.35, 14.113], [5.097, 9.688, 19.337], [8.896, 4.195, 18.973], [1.198, 4.697, 16.341], [4.416, 1.21, 13.835], [0.933, 0.474, 19.141], [9.546, 1.886, 12.632], [8.842, 0.625, 19.023], [-0.204, 2.307, 19.441], [7.419, 6.691, 13.581], [6.753, 2.496, 14.17], [1.418, 1.956, 15.379], [0.732, 7.641, 19.209], [7.669, 7.191, 17.205], [8.002, 10.442, 16.877], [2.383, 3.434, 17.066], [6.849, 8.432, 13.483], [-0.063, 6.452, 13.781], [1.99, 1.82, 12.79], [0.198, 8.204, 13.456], [9.732, 6.163, 17.37], [7.789, 5.217, 16.066], [6.214, 0.584, 15.863], [6.174, 4.11, 19.122], [9.487, 9.184, 17.402], [0.196, 1.838, 13.99], [9.476, 4.305, 16.762], [2.164, 8.35, 14.141], [6.455, 2.421, 20.961], [6.584, 10.38, 13.393], [4.865, 8.087, 14.067]]}, "run_times": ["melt and quench of 2 cells with the learned potential PET-MAD, 64 runs (173 atoms): 2,969 to 5,810 s each on 4 vCPUs (AMD EPYC, Intel Xeon).", "r²SCAN relaxation in VASP, 127 runs (173 atoms): 1,730 to 6,597 s each on 16 vCPUs (AMD EPYC, Intel Xeon).", "HSE06 single point in VASP, 4 runs (173 atoms): 1,782 to 3,195 s each on 16 vCPUs (AMD EPYC, Intel Xeon).", "r²SCAN relaxation in VASP, with no result as it passed its time limit: 24,004 s on 16 vCPUs (Intel Xeon)."]}